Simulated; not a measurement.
{"formula": "YCr6Ge6", "space_group": "Amm2", "property": "electric field gradients and quadrupole couplings", "method": {"name": "r²SCAN", "program": "dft", "known_error": "In our tests on 74 crystals, none a known magnet or with a U, 83 quadrupole couplings lay typically 10% from the measured ones, but small ones can be far off, and in four salts with nearly degenerate d orbitals Fe's Mössbauer splittings were mostly 1.6 to 3 times too large."}, "notes": ["The gradients are for atoms at rest. Vzz is the tensor's principal value of largest size. A coupling is the size of eQVzz/h, for the isotope's tabulated quadrupole moment Q (Stone, IAEA, INDC(NDS)-0833, 2021). A site's number counts its element's sites in the structure's order.", "The gradients are those of the magnetic state, whose order, uneven filling of the orbitals or slight distortion can give a site a gradient or an asymmetry that the structure's symmetry forbids. Where it makes a site's atoms differ, the largest is given. An NQR line leaves out the hyperfine field of that order, which would split it.", "The remaining notes are on the crystal's structure and ground state.", "r²SCAN can give a metal moments that are too large, or that the real one lacks, and can choose the wrong order.", "r²SCAN's large moments on Cr made several metals' volumes over 5% too large in our tests."], "caution": "Some of these results are doubtful; see the notes after them.", "structure": {"cell": {"a": 8.286, "b": 9.375, "c": 5.294}, "sites": [["Y", "2a", 0, 0, 0], ["Cr", "4c", 0.2529, 0, 0.4799], ["Cr", "8f", 0.2509, 0.2437, 0.2622], ["Ge", "4c", 0.3474, 0, 0.9803], ["Ge", "4d", 0, 0.1621, 0.5073], ["Ge", "4e", 0.5, 0.1646, 0.5146]], "relaxed_in": "r²SCAN", "starting_structure": "a calculated one from the Materials Project"}, "values": {"sites": {"Y": {"Vzz_1e21_V_per_m2": 2.19, "asymmetry": 0.29}, "Cr1": {"Vzz_1e21_V_per_m2": -2.14, "asymmetry": 0.33, "Vzz_axis": "along b", "isotope": "53Cr", "quadrupole_coupling_size_MHz": 7.78, "highest_NQR_line_MHz": 3.96}, "Cr2": {"Vzz_1e21_V_per_m2": -2.94, "asymmetry": 0.15, "Vzz_axis": "at 26° to its shortest bond (to Cr)", "isotope": "53Cr", "quadrupole_coupling_size_MHz": 10.7, "highest_NQR_line_MHz": 5.35}, "Ge1": {"Vzz_1e21_V_per_m2": -4.32, "asymmetry": 0.62, "isotope": "73Ge", "quadrupole_coupling_size_MHz": 20.5, "highest_NQR_line_MHz": 3.3}, "Ge2": {"Vzz_1e21_V_per_m2": -9.53, "asymmetry": 0.57, "isotope": "73Ge", "quadrupole_coupling_size_MHz": 45.2, "highest_NQR_line_MHz": 7.32}, "Ge3": {"Vzz_1e21_V_per_m2": -14.5, "asymmetry": 0.16, "isotope": "73Ge", "quadrupole_coupling_size_MHz": 68.6, "highest_NQR_line_MHz": 11.4}}}, "ground_state": {"method": "r²SCAN", "program": "dft", "energy_above_hull_meV_per_atom": 0, "magnetic_order": "antiferromagnetic"}, "notes_on_the_results": {"notes": ["By Löwdin's projections, Cr1's d orbitals hold 5.10 electrons, and dxy + dx²−y² − (dxz + dyz)/2 − dz² is −0.01, with z along the axis of Vzz; Cr2's d orbitals hold 5.08 electrons, and dxy + dx²−y² − (dxz + dyz)/2 − dz² is −0.07, with z along the axis of Vzz. These counts move charge from anions to cations, so they compare only between sites with like neighbours, and to about 0.03 electron. A positive imbalance makes Vzz more positive, but uneven p orbitals, which aren't counted, often outweigh it.", "At Y, Ge1, Ge2 and Ge3, a coarser mesh of k-points may change the gradient by up to a quarter, or by 0.04 × 10²¹ V/m² where it is small.", "The remaining notes are on the crystal's structure and ground state.", "The crystal's relaxation began in space group P6/mmm with 13 atoms in the primitive cell, and didn't keep that symmetry.", "A non-collinear magnetic order, of which none was calculated, is likely to be lower."]}, "run_times": {"this_property": ["r²SCAN single point with electric field gradients, 2 runs (26 atoms, spin-polarised): 61 s (144 k-points) and 91 s (240 k-points) on 16 vCPUs (AMD EPYC).", "r²SCAN single point (26 atoms, 224 k-points, spin-polarised): 2.1 min on 16 vCPUs (AMD EPYC).", "Together these used 74 vCPU-minutes."]}}